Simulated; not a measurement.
{"formula": "Na4PuO4(OH)3·2H2O", "space_group": "P-1", "property": "infrared spectrum", "method": {"name": "r²SCAN, from the harmonic vibrations at Γ and the Born charges, with those charges from Berry phases, and with the electronic permittivity in HSE06", "program": "dft", "known_error": "In our tests of r²SCAN on 200 measured infrared and Raman lines of 41 crystals, half of the frequencies were within 1.6% and nine in ten within 7%, soft ones worst, but no intensity was compared with a measurement; none of those tests was on a magnet."}, "notes": ["In our tests HSE06's electronic permittivity was 5% below the measured one in MnO, and 7 to 25% below PBEsol+U's in four oxides.", "By symmetry, the optical modes are 63Ag, seen in Raman spectra alone; and 60Au, seen in infrared spectra alone.", "Only a few kinds of bond are examined in naming a mode's motion, so it may also stretch others.", "The lines are at their harmonic, transverse frequencies. Stability away from Γ wasn't calculated. Intensities are areas, averaged over directions and for a mole of the formula as it's written. A relative one has the largest as 100, and is null where symmetry forbids the line. Only the main shares of the kinetic energy are given.", "The values leave out spin–orbit coupling.", "The remaining notes are on the crystal's structure and ground state.", "A partly filled 5f shell has several states in r²SCAN, and a calculation can end in one that is up to 0.1 eV per atom above the lowest, with another gap and another ranking of the magnetic orders.", "r²SCAN puts the filled 5f levels of plutonium too high and the empty ones too low, so the real gap may be much wider than r²SCAN's, as it was by 1.5 to 2 eV in our tests of three dioxides.", "With spin–orbit coupling a gap in r²SCAN is usually too narrow, so it needn't be nearer the real one than the gap without.", "r²SCAN can choose the wrong magnetic order, or give one to a crystal that really has none."], "caution": "Some of these results are doubtful; see the notes after them.", "structure": {"cell": {"a": 5.902, "b": 8.029, "c": 10.823, "alpha": 104.33, "beta": 101.17, "gamma": 106.42}, "sites": [["Na", "2i", 0.0241, 0.2193, 0.0931], ["Na", "2i", 0.1146, 0.3518, 0.4249], ["Na", "2i", 0.2895, 0.0329, 0.584], ["Na", "2i", 0.4465, 0.1591, 0.9243], ["Pu", "2i", 0.1351, 0.9144, 0.2485], ["O", "2i", 0.017, 0.1979, 0.5964], ["O", "2i", 0.0788, 0.9477, 0.7471], ["O", "2i", 0.1081, 0.2722, 0.8958], ["O", "2i", 0.2504, 0.5801, 0.637], ["O", "2i", 0.2566, 0.6327, 0.8836], ["O", "2i", 0.2912, 0.0362, 0.0932], ["O", "2i", 0.3161, 0.4506, 0.2789], ["O", "2i", 0.3515, 0.7812, 0.2411], ["O", "2i", 0.3771, 0.1038, 0.3916], ["H", "2i", 0.0873, 0.3304, 0.6312], ["H", "2i", 0.206, 0.5101, 0.8914], ["H", "2i", 0.2534, 0.6135, 0.7864], ["H", "2i", 0.3511, 0.687, 0.6217], ["H", "2i", 0.327, 0.5688, 0.2665], ["H", "2i", 0.4272, 0.147, 0.1471], ["H", "2i", 0.4895, 0.4545, 0.3096]], "relaxed_in": "r²SCAN", "starting_structure": "a measured one from the Crystallography Open Database"}, "values": {"infrared_active_lines": 60, "strongest_line_cm-1": 2656, "its_intensity_km_per_mol": 2262, "total_intensity_km_per_mol": 14312, "highest_polar_longitudinal_frequency_cm-1": 3748, "lines": [{"frequency_cm-1": 55, "symmetry": "Ag", "relative_intensity": null, "raman_active": true, "kinetic_energy": "Pu 68%, O 25%"}, {"frequency_cm-1": 60, "symmetry": "Ag", "relative_intensity": null, "raman_active": true, "kinetic_energy": "Pu 70%, O 23%"}, {"frequency_cm-1": 67, "symmetry": "Au", "relative_intensity": 0, "raman_active": false, "kinetic_energy": "O 45%, Na 43%"}, {"frequency_cm-1": 83, "symmetry": "Au", "relative_intensity": 0, "raman_active": false, "kinetic_energy": "Na 54%, O 38%"}, {"frequency_cm-1": 83, "symmetry": "Ag", "relative_intensity": null, "raman_active": true, "kinetic_energy": "Pu 66%, O 24%"}, {"frequency_cm-1": 91, "symmetry": "Ag", "relative_intensity": null, "raman_active": true, "kinetic_energy": "O 52%, Na 42%"}, {"frequency_cm-1": 96, "symmetry": "Au", "relative_intensity": 0, "raman_active": false, "kinetic_energy": "O 61%, Na 27%"}, {"frequency_cm-1": 105, "symmetry": "Au", "relative_intensity": 0, "raman_active": false, "kinetic_energy": "Na 54%, O 40%"}, {"frequency_cm-1": 108, "symmetry": "Ag", "relative_intensity": null, "raman_active": true, "kinetic_energy": "O 45%, Na 44%"}, {"frequency_cm-1": 114, "symmetry": "Ag", "relative_intensity": null, "raman_active": true, "kinetic_energy": "Na 57%, O 38%"}, {"frequency_cm-1": 116, "symmetry": "Au", "relative_intensity": 1, "raman_active": false, "kinetic_energy": "Na 52%, O 37%"}, {"frequency_cm-1": 122, "symmetry": "Ag", "relative_intensity": null, "raman_active": true, "kinetic_energy": "Na 52%, O 40%"}, {"frequency_cm-1": 126, "symmetry": "Ag", "relative_intensity": null, "raman_active": true, "kinetic_energy": "Na 50%, O 45%"}, {"frequency_cm-1": 129, "symmetry": "Ag", "relative_intensity": null, "raman_active": true, "kinetic_energy": "Na 57%, O 37%"}, {"frequency_cm-1": 132, "symmetry": "Au", "relative_intensity": 0, "raman_active": false, "kinetic_energy": "O 45%, Na 40%"}, {"frequency_cm-1": 140, "symmetry": "Au", "relative_intensity": 2, "raman_active": false, "kinetic_energy": "Na 57%, O 35%"}, {"frequency_cm-1": 145, "symmetry": "Au", "relative_intensity": 0, "raman_active": false, "kinetic_energy": "Na 50%, O 37%"}, {"frequency_cm-1": 146, "symmetry": "Ag", "relative_intensity": null, "raman_active": true, "kinetic_energy": "O 78%"}, {"frequency_cm-1": 154, "symmetry": "Ag", "relative_intensity": null, "raman_active": true, "kinetic_energy": "Na 63%, O 31%"}, {"frequency_cm-1": 156, "symmetry": "Ag", "relative_intensity": null, "raman_active": true, "kinetic_energy": "O 52%, Na 43%"}, {"frequency_cm-1": 156, "symmetry": "Au", "relative_intensity": 1, "raman_active": false, "kinetic_energy": "Na 49%, O 46%"}, {"frequency_cm-1": 164, "symmetry": "Ag", "relative_intensity": null, "raman_active": true, "kinetic_energy": "Na 55%, O 39%"}, {"frequency_cm-1": 165, "symmetry": "Au", "relative_intensity": 1, "raman_active": false, "kinetic_energy": "O 56%, Na 33%"}, {"frequency_cm-1": 180, "symmetry": "Ag", "relative_intensity": null, "raman_active": true, "kinetic_energy": "Na 51%, O 47%"}, {"frequency_cm-1": 180, "symmetry": "Au", "relative_intensity": 0, "raman_active": false, "kinetic_energy": "O 49%, Na 46%"}, {"frequency_cm-1": 182, "symmetry": "Ag", "relative_intensity": null, "raman_active": true, "kinetic_energy": "Na 48%, O 47%"}, {"frequency_cm-1": 188, "symmetry": "Au", "relative_intensity": 0, "raman_active": false, "kinetic_energy": "Na 50%, O 45%"}, {"frequency_cm-1": 191, "symmetry": "Au", "relative_intensity": 0, "raman_active": false, "kinetic_energy": "O 54%, Na 43%"}, {"frequency_cm-1": 197, "symmetry": "Ag", "relative_intensity": null, "raman_active": true, "kinetic_energy": "Na 70%, O 27%"}, {"frequency_cm-1": 198, "symmetry": "Ag", "relative_intensity": null, "raman_active": true, "kinetic_energy": "O 48%, Na 48%"}, {"frequency_cm-1": 199, "symmetry": "Au", "relative_intensity": 2, "raman_active": false, "kinetic_energy": "Na 58%, O 35%"}, {"frequency_cm-1": 200, "symmetry": "Au", "relative_intensity": 1, "raman_active": false, "kinetic_energy": "O 52%, Na 44%"}, {"frequency_cm-1": 205, "symmetry": "Ag", "relative_intensity": null, "raman_active": true, "kinetic_energy": "Na 50%, O 49%"}, {"frequency_cm-1": 211, "symmetry": "Au", "relative_intensity": 2, "raman_active": false, "kinetic_energy": "Na 77%, O 20%"}, {"frequency_cm-1": 213, "symmetry": "Ag", "relative_intensity": null, "raman_active": true, "kinetic_energy": "Na 70%, O 26%"}, {"frequency_cm-1": 220, "symmetry": "Au", "relative_intensity": 2, "raman_active": false, "kinetic_energy": "O 48%, Na 44%"}, {"frequency_cm-1": 229, "symmetry": "Ag", "relative_intensity": null, "raman_active": true, "kinetic_energy": "O 56%, Na 40%"}, {"frequency_cm-1": 233, "symmetry": "Ag", "relative_intensity": null, "raman_active": true, "kinetic_energy": "Na 62%, O 35%"}, {"frequency_cm-1": 235, "symmetry": "Au", "relative_intensity": 0, "raman_active": false, "kinetic_energy": "Na 49%, O 48%"}, {"frequency_cm-1": 239, "symmetry": "Au", "relative_intensity": 7, "raman_active": false, "kinetic_energy": "O 63%, Na 32%"}, {"frequency_cm-1": 240, "symmetry": "Ag", "relative_intensity": null, "raman_active": true, "kinetic_energy": "O 55%, Na 40%"}, {"frequency_cm-1": 242, "symmetry": "Au", "relative_intensity": 3, "raman_active": false, "kinetic_energy": "O 53%, Na 45%"}, {"frequency_cm-1": 246, "symmetry": "Ag", "relative_intensity": null, "raman_active": true, "kinetic_energy": "O 71%, Na 25%", "motion": "shifts OH groups"}, {"frequency_cm-1": 248, "symmetry": "Au", "relative_intensity": 5, "raman_active": false, "kinetic_energy": "O 57%, Na 38%"}, {"frequency_cm-1": 255, "symmetry": "Ag", "relative_intensity": null, "raman_active": true, "kinetic_energy": "O 57%, Na 39%"}, {"frequency_cm-1": 258, "symmetry": "Ag", "relative_intensity": null, "raman_active": true, "kinetic_energy": "O 66%, Na 30%"}, {"frequency_cm-1": 260, "symmetry": "Au", "relative_intensity": 10, "raman_active": false, "kinetic_energy": "O 73%, Na 22%"}, {"frequency_cm-1": 265, "symmetry": "Ag", "relative_intensity": null, "raman_active": true, "kinetic_energy": "O 55%, Na 42%"}, {"frequency_cm-1": 268, "symmetry": "Au", "relative_intensity": 6, "raman_active": false, "kinetic_energy": "O 58%, Na 38%"}, {"frequency_cm-1": 277, "symmetry": "Au", "relative_intensity": 2, "raman_active": false, "kinetic_energy": "O 79%, Na 16%"}, {"frequency_cm-1": 283, "symmetry": "Ag", "relative_intensity": null, "raman_active": true, "kinetic_energy": "O 67%, Na 28%"}, {"frequency_cm-1": 297, "symmetry": "Au", "relative_intensity": 1, "raman_active": false, "kinetic_energy": "O 90%"}, {"frequency_cm-1": 300, "symmetry": "Ag", "relative_intensity": null, "raman_active": true, "kinetic_energy": "O 94%"}, {"frequency_cm-1": 303, "symmetry": "Au", "relative_intensity": 0, "raman_active": false, "kinetic_energy": "O 88%"}, {"frequency_cm-1": 303, "symmetry": "Ag", "relative_intensity": null, "raman_active": true, "kinetic_energy": "O 92%"}, {"frequency_cm-1": 306, "symmetry": "Ag", "relative_intensity": null, "raman_active": true, "kinetic_energy": "O 86%"}, {"frequency_cm-1": 311, "symmetry": "Au", "relative_intensity": 0, "raman_active": false, "kinetic_energy": "O 83%"}, {"frequency_cm-1": 323, "symmetry": "Au", "relative_intensity": 1, "raman_active": false, "kinetic_energy": "O 80%, Na 16%"}, {"frequency_cm-1": 325, "symmetry": "Ag", "relative_intensity": null, "raman_active": true, "kinetic_energy": "O 84%"}, {"frequency_cm-1": 333, "symmetry": "Au", "relative_intensity": 7, "raman_active": false, "kinetic_energy": "O 88%"}, {"frequency_cm-1": 334, "symmetry": "Ag", "relative_intensity": null, "raman_active": true, "kinetic_energy": "O 92%"}, {"frequency_cm-1": 342, "symmetry": "Au", "relative_intensity": 1, "raman_active": false, "kinetic_energy": "O 90%"}, {"frequency_cm-1": 345, "symmetry": "Ag", "relative_intensity": null, "raman_active": true, "kinetic_energy": "O 89%"}, {"frequency_cm-1": 356, "symmetry": "Au", "relative_intensity": 2, "raman_active": false, "kinetic_energy": "O 91%"}, {"frequency_cm-1": 359, "symmetry": "Au", "relative_intensity": 8, "raman_active": false, "kinetic_energy": "O 89%"}, {"frequency_cm-1": 359, "symmetry": "Ag", "relative_intensity": null, "raman_active": true, "kinetic_energy": "O 90%"}, {"frequency_cm-1": 367, "symmetry": "Ag", "relative_intensity": null, "raman_active": true, "kinetic_energy": "O 94%"}, {"frequency_cm-1": 372, "symmetry": "Ag", "relative_intensity": null, "raman_active": true, "kinetic_energy": "O 89%", "motion": "shifts OH groups"}, {"frequency_cm-1": 378, "symmetry": "Au", "relative_intensity": 1, "raman_active": false, "kinetic_energy": "O 91%"}, {"frequency_cm-1": 379, "symmetry": "Au", "relative_intensity": 2, "raman_active": false, "kinetic_energy": "O 80%"}, {"frequency_cm-1": 389, "symmetry": "Ag", "relative_intensity": null, "raman_active": true, "kinetic_energy": "O 90%", "motion": "shifts OH groups"}, {"frequency_cm-1": 407, "symmetry": "Ag", "relative_intensity": null, "raman_active": true, "kinetic_energy": "O 84%", "motion": "shifts OH groups"}, {"frequency_cm-1": 412, "symmetry": "Au", "relative_intensity": 5, "raman_active": false, "kinetic_energy": "O 89%", "motion": "shifts OH groups"}, {"frequency_cm-1": 520, "symmetry": "Ag", "relative_intensity": null, "raman_active": true, "kinetic_energy": "O 91%", "motion": "stretches Pu–O"}, {"frequency_cm-1": 526, "symmetry": "Au", "relative_intensity": 5, "raman_active": false, "kinetic_energy": "H 57%, O 43%", "motion": "turns OH groups"}, {"frequency_cm-1": 535, "symmetry": "Au", "relative_intensity": 7, "raman_active": false, "kinetic_energy": "O 52%, H 47%"}, {"frequency_cm-1": 545, "symmetry": "Ag", "relative_intensity": null, "raman_active": true, "kinetic_energy": "H 90%", "motion": "turns OH groups"}, {"frequency_cm-1": 562, "symmetry": "Au", "relative_intensity": 13, "raman_active": false, "kinetic_energy": "H 87%", "motion": "turns OH groups"}, {"frequency_cm-1": 568, "symmetry": "Ag", "relative_intensity": null, "raman_active": true, "kinetic_energy": "H 89%", "motion": "turns OH groups"}, {"frequency_cm-1": 600, "symmetry": "Au", "relative_intensity": 11, "raman_active": false, "kinetic_energy": "H 87%", "motion": "turns OH groups"}, {"frequency_cm-1": 607, "symmetry": "Ag", "relative_intensity": null, "raman_active": true, "kinetic_energy": "H 90%", "motion": "turns OH groups"}, {"frequency_cm-1": 635, "symmetry": "Ag", "relative_intensity": null, "raman_active": true, "kinetic_energy": "H 89%"}, {"frequency_cm-1": 643, "symmetry": "Au", "relative_intensity": 9, "raman_active": false, "kinetic_energy": "H 93%", "motion": "turns H₂O groups"}, {"frequency_cm-1": 665, "symmetry": "Au", "relative_intensity": 23, "raman_active": false, "kinetic_energy": "H 55%, O 40%"}, {"frequency_cm-1": 675, "symmetry": "Ag", "relative_intensity": null, "raman_active": true, "kinetic_energy": "O 67%, H 25%", "motion": "stretches Pu–O"}, {"frequency_cm-1": 689, "symmetry": "Ag", "relative_intensity": null, "raman_active": true, "kinetic_energy": "H 61%, O 35%"}, {"frequency_cm-1": 693, "symmetry": "Au", "relative_intensity": 14, "raman_active": false, "kinetic_energy": "H 49%, O 46%"}, {"frequency_cm-1": 701, "symmetry": "Au", "relative_intensity": 33, "raman_active": false, "kinetic_energy": "O 55%, H 37%", "motion": "stretches Pu–O"}, {"frequency_cm-1": 706, "symmetry": "Ag", "relative_intensity": null, "raman_active": true, "kinetic_energy": "H 71%, O 26%", "motion": "turns H₂O groups"}, {"frequency_cm-1": 719, "symmetry": "Au", "relative_intensity": 14, "raman_active": false, "kinetic_energy": "O 79%, H 17%", "motion": "stretches Pu–O"}, {"frequency_cm-1": 721, "symmetry": "Ag", "relative_intensity": null, "raman_active": true, "kinetic_energy": "O 94%", "motion": "stretches Pu–O"}, {"frequency_cm-1": 732, "symmetry": "Au", "relative_intensity": 5, "raman_active": false, "kinetic_energy": "O 55%, H 42%", "motion": "stretches Pu–O"}, {"frequency_cm-1": 738, "symmetry": "Ag", "relative_intensity": null, "raman_active": true, "kinetic_energy": "H 73%, O 24%"}, {"frequency_cm-1": 760, "symmetry": "Au", "relative_intensity": 4, "raman_active": false, "kinetic_energy": "H 92%", "motion": "turns OH groups"}, {"frequency_cm-1": 772, "symmetry": "Ag", "relative_intensity": null, "raman_active": true, "kinetic_energy": "H 65%, O 31%", "motion": "turns OH groups"}, {"frequency_cm-1": 829, "symmetry": "Au", "relative_intensity": 1, "raman_active": false, "kinetic_energy": "H 93%", "motion": "turns H₂O groups"}, {"frequency_cm-1": 833, "symmetry": "Ag", "relative_intensity": null, "raman_active": true, "kinetic_energy": "H 92%", "motion": "turns H₂O groups"}, {"frequency_cm-1": 870, "symmetry": "Ag", "relative_intensity": null, "raman_active": true, "kinetic_energy": "H 96%"}, {"frequency_cm-1": 872, "symmetry": "Au", "relative_intensity": 0, "raman_active": false, "kinetic_energy": "H 96%", "motion": "turns OH groups"}, {"frequency_cm-1": 888, "symmetry": "Au", "relative_intensity": 3, "raman_active": false, "kinetic_energy": "H 96%", "motion": "turns OH groups"}, {"frequency_cm-1": 895, "symmetry": "Ag", "relative_intensity": null, "raman_active": true, "kinetic_energy": "H 95%", "motion": "turns OH groups"}, {"frequency_cm-1": 925, "symmetry": "Au", "relative_intensity": 8, "raman_active": false, "kinetic_energy": "H 97%", "motion": "turns H₂O groups"}, {"frequency_cm-1": 940, "symmetry": "Ag", "relative_intensity": null, "raman_active": true, "kinetic_energy": "H 95%", "motion": "turns H₂O groups"}, {"frequency_cm-1": 1076, "symmetry": "Au", "relative_intensity": 5, "raman_active": false, "kinetic_energy": "H 97%", "motion": "turns H₂O groups"}, {"frequency_cm-1": 1081, "symmetry": "Ag", "relative_intensity": null, "raman_active": true, "kinetic_energy": "H 97%", "motion": "turns H₂O groups"}, {"frequency_cm-1": 1686, "symmetry": "Ag", "relative_intensity": null, "raman_active": true, "kinetic_energy": "H 95%", "motion": "bends H₂O groups"}, {"frequency_cm-1": 1687, "symmetry": "Au", "relative_intensity": 2, "raman_active": false, "kinetic_energy": "H 95%", "motion": "bends H₂O groups"}, {"frequency_cm-1": 1723, "symmetry": "Au", "relative_intensity": 8, "raman_active": false, "kinetic_energy": "H 95%", "motion": "bends H₂O groups"}, {"frequency_cm-1": 1724, "symmetry": "Ag", "relative_intensity": null, "raman_active": true, "kinetic_energy": "H 95%", "motion": "bends H₂O groups"}, {"frequency_cm-1": 2656, "symmetry": "Au", "relative_intensity": 100, "raman_active": false, "kinetic_energy": "H 93%", "motion": "stretches O–H"}, {"frequency_cm-1": 2678, "symmetry": "Ag", "relative_intensity": null, "raman_active": true, "kinetic_energy": "H 93%", "motion": "stretches O–H"}, {"frequency_cm-1": 3005, "symmetry": "Au", "relative_intensity": 97, "raman_active": false, "kinetic_energy": "H 93%", "motion": "stretches O–H"}, {"frequency_cm-1": 3009, "symmetry": "Ag", "relative_intensity": null, "raman_active": true, "kinetic_energy": "H 94%", "motion": "stretches O–H"}, {"frequency_cm-1": 3478, "symmetry": "Au", "relative_intensity": 58, "raman_active": false, "kinetic_energy": "H 94%", "motion": "stretches O–H"}, {"frequency_cm-1": 3480, "symmetry": "Ag", "relative_intensity": null, "raman_active": true, "kinetic_energy": "H 94%", "motion": "stretches O–H"}, {"frequency_cm-1": 3526, "symmetry": "Ag", "relative_intensity": null, "raman_active": true, "kinetic_energy": "H 94%", "motion": "stretches O–H"}, {"frequency_cm-1": 3531, "symmetry": "Au", "relative_intensity": 71, "raman_active": false, "kinetic_energy": "H 94%", "motion": "stretches O–H"}, {"frequency_cm-1": 3668, "symmetry": "Ag", "relative_intensity": null, "raman_active": true, "kinetic_energy": "H 94%", "motion": "stretches O–H"}, {"frequency_cm-1": 3668, "symmetry": "Au", "relative_intensity": 53, "raman_active": false, "kinetic_energy": "H 94%", "motion": "stretches O–H"}, {"frequency_cm-1": 3692, "symmetry": "Au", "relative_intensity": 2, "raman_active": false, "kinetic_energy": "H 94%", "motion": "stretches O–H"}, {"frequency_cm-1": 3695, "symmetry": "Ag", "relative_intensity": null, "raman_active": true, "kinetic_energy": "H 94%", "motion": "stretches O–H"}, {"frequency_cm-1": 3745, "symmetry": "Au", "relative_intensity": 8, "raman_active": false, "kinetic_energy": "H 94%", "motion": "stretches O–H"}, {"frequency_cm-1": 3746, "symmetry": "Ag", "relative_intensity": null, "raman_active": true, "kinetic_energy": "H 94%", "motion": "stretches O–H"}]}, "ground_state": {"method": "r²SCAN", "program": "dft", "energy_above_hull_meV_per_atom": 0, "magnetic_order": "ferromagnetic", "kind_of_order_is_decided_in_this_method": false}, "notes_on_the_results": {"notes": ["The second strongest line, at 3005 cm⁻¹, is 97% as strong as the strongest, so a small error could make them change places.", "The Born charges, as means over directions and each element's atoms, are 1.07 for Na, 3.88 for Pu, −1.32 for O and 0.54 for H. A line's dipole needn't follow from the mean Born charges, since their principal values run from 0.63 to 1.37 for Na, from 2.82 to 4.56 for Pu, from −2.88 to −0.58 for O and from 0.16 to 1.52 for H.", "A proton lies in a short hydrogen bond, which harmonic vibrations describe poorly.", "The remaining notes are on the crystal's structure and ground state.", "The ground state's moments on plutonium are the spins alone, without the orbital moments that spin–orbit coupling brings. The real moments on plutonium, and their order, may be quite different, or they may vanish.", "The magnetic order is undecided, since the lowest states are too close to rank with confidence."]}, "run_times": {"this_property": ["r²SCAN finite-difference Γ-point phonons with their ground state (42 atoms, 40 k-points, spin-polarised): 2.9 h on 16 vCPUs (Intel Xeon).", "r²SCAN single point with Berry-phase polarisation, 127 runs (42 atoms, 60 k-points, spin-polarised): 1.8 to 11 min each on 16 vCPUs, summing to 9.4 h.", "HSE06 single point (42 atoms, 12 k-points, spin-polarised): 8.8 min on 16 vCPUs (Intel Xeon).", "HSE06 DFPT permittivity and Born charges with their ground state (42 atoms, 12 k-points, spin-polarised): 32 min on 32 vCPUs (Intel Xeon).", "Together these used 216 vCPU-hours."]}}